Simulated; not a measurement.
{"formula": "TiNiRuGa", "space_group": "F-43m", "property": "relaxed structure and formation energy", "method": {"name": "r²SCAN", "program": "dft", "known_error": "On magnetic metals in our tests, it missed measured formation enthalpies by 0.08 eV per atom and volumes by 2% on average. Its competing phases and elements may have used any of our builds. Put on one zero, their energies agreed within 0.13 meV per atom in nine of ten, but about one magnetic run in fifty ended in another state."}, "notes": ["A learned potential took the relaxation's first steps, and DFT finished it. No distortion of lower symmetry was looked for, except any that an order of spins or orbitals brings, so the crystal may be unstable against one.", "The hull is built from a list of measured and predicted phases of these elements, in the same method. Most of those were relaxed by a learned potential and then loosely by DFT, which in a few left the potential's cell as it was.", "In our tests the cohesive energies of 22 transition metals missed by 0.4 eV per atom on average, and a compound carries its elements' errors in proportion.", "The states at the Fermi level are averaged over about 0.1 eV.", "Our list of phases has no other structure of this formula, so none was compared."], "caution": "Some of these results are doubtful; see the notes after them.", "structure": {"cell": {"a": 5.968}, "sites": [["Ti", "4a", 0, 0, 0], ["Ni", "4c", 0.25, 0.25, 0.25], ["Ru", "4d", 0.75, 0.75, 0.75], ["Ga", "4b", 0.5, 0.5, 0.5]], "relaxed_in": "r²SCAN", "before_relaxation": {"source": "a calculated one from the Open Quantum Materials Database", "space_group": "F-43m", "cell": {"a": 6.001}, "sites": [["Ti", "4a", 0, 0, 0], ["Ni", "4c", 0.25, 0.25, 0.25], ["Ru", "4d", 0.75, 0.75, 0.75], ["Ga", "4b", 0.5, 0.5, 0.5]]}}, "values": {"formation_energy_eV_per_atom": -0.592, "energy_above_hull_meV_per_atom": 38, "cohesive_energy_eV_per_atom": 5.21, "band_gap_eV": 0.0, "states_at_fermi_level_per_eV_per_atom": 0.52, "unenhanced_sommerfeld_coefficient_mJ_per_K2_per_mol_of_atoms": 1.24, "density_g_per_cm3": 8.67, "volume_Å3_per_atom": 13.28, "magnetic_order": "ferromagnetic", "kind_of_order_is_decided_in_this_method": true, "net_moment_μB_per_formula_unit": 0.81, "dimensions_of_bonding": 3, "is_polar": false, "nearest_neighbours_Å": {"Ni–Ga": 2.58, "Ti–Ni": 2.58, "Ti–Ru": 2.58}, "neighbours": {"Ti": "4 Ni at 2.58 Å, 4 Ru at 2.58 Å and 6 Ga at 2.98 Å", "Ni": "4 Ti at 2.58 Å, 4 Ga at 2.58 Å and 6 Ru at 2.98 Å", "Ru": "4 Ti at 2.58 Å, 4 Ga at 2.58 Å and 6 Ni at 2.98 Å", "Ga": "4 Ni at 2.58 Å, 4 Ru at 2.58 Å and 6 Ti at 2.98 Å"}, "lowest_mixture_of_other_formulas": [{"formula": "Ti3Ru4Ga", "space_group": "R-3m", "share_of_atoms": 0.5, "formation_energy_eV_per_atom": -0.781, "structure_is_by_analogy": true}, {"formula": "NiGa", "space_group": "P6/mmm", "share_of_atoms": 0.25, "formation_energy_eV_per_atom": -0.402, "structure_is_by_analogy": true}, {"formula": "Ni2TiGa", "space_group": "Fm-3m", "share_of_atoms": 0.25, "formation_energy_eV_per_atom": -0.555, "structure_is_from": "the Materials Project"}], "energy_above_that_mixture_meV_per_atom": 38}, "notes_on_the_results": {"notes": ["The formation energy is relative to ω-Ti (lower in r²SCAN than its usual form), ferromagnetic fcc Ni, hcp Ru and α-Ga.", "The NiGa in the mixture lies 41 meV per atom below a measured form, which is in space group Pm-3m (COD 1523760).", "DFT often gives a metal weak moments that the real one lacks, so this one's may not be real."]}, "run_times": {"relaxation_and_ground_state": ["The learned potential PET-OMat, first guess at the structure, which DFT may not use (4 atoms): 10 s on 4 vCPUs (AMD EPYC).", "r²SCAN single point, 9 runs: from 5 s (4 atoms, 9×9×9 k-mesh, light settings) to 53 s (16 atoms, 216 k-points, spin-polarised, light settings) on 4 vCPUs (AMD EPYC), summing to 2.8 min.", "r²SCAN single point, 2 runs (8 atoms, 2,048 k-points, spin-polarised): 33 to 34 s each on 16 vCPUs (AMD EPYC).", "r²SCAN relaxation (4 atoms, 9×9×9 k-mesh, spin-polarised, 4 steps): 10 s on 4 vCPUs (AMD EPYC).", "r²SCAN relaxation (4 atoms, 16×16×16 k-mesh, spin-polarised, 4 steps): 17 s on 16 vCPUs (AMD EPYC).", "r²SCAN single point, 2 runs (8 atoms, 432 k-points, spin-polarised, light settings): 43 to 47 s each on 4 vCPUs (AMD EPYC).", "r²SCAN single point with band energies (4 atoms, 16×16×16 k-mesh, bands at 145 k-points, spin-polarised): 22 s on 4 vCPUs (AMD EPYC).", "Together these used 42 vCPU-minutes."]}}